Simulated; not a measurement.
{"material": "amorphous SiO₂/largely crystalline HfO₂ with an oxide layer of U", "family": "dipole layers between amorphous silica and largely crystalline hafnia", "design": {"dopant": "U", "codopant": null, "share": 50}, "added_cations_1e14_per_cm2": {"U": 7.26}, "method": "Learned potentials made this structure. NEP89 quenched the two films, and PET-MAD relaxed them, and then, with every mass set to 25 u, melted the middle of the stack at 5000 K, held it at 3200 K for 4.5 ps, cooled it to 1400 K in 9 ps and then to 100 K, and relaxed it. r²SCAN at 500 eV (PAW, Γ point, dipole correction) then relaxed it for up to 12 steps, towards 0.12 eV/Å. Atoms tagged 0 stayed where the potentials put them, and those tagged 2 moved as one body. The undoped stacks' and crystalline oxides' values were calculated beforehand in the DFT code, with the same PAW files. A threshold shift is the vacuum step of a blank, which is the same stack with a layer of HfO₂, less this stack's.", "check_against_measurements": "This method missed its check: for six elements, differences between mean shifts were 0.32 V off, where 0.25 was allowed and predicting no change gives 0.44. That supports a large change's direction, and not its size. The other quantities are unchecked. No measured shift was compared for U.", "limits": "There is no silicon channel, gate metal or fixed charge, and the layer was put at the interface by hand. The potentials have no explicit long-range electrostatics. PET-MAD's energies favour large dipoles more than r²SCAN's do, so it probably exaggerates differences between layers. The slab's free faces can set its gap. The melt's height is fixed by an assumed volume for each oxide, which the added thickness mostly repeats.", "note": "This is one small glass. Its step scatters from glass to glass by 0.6 to 1.2 V, depending on the layer, so only the mean of many is a prediction. A state's shares are as the DFT code divides it among the atoms, and another division would give other shares.", "zero_of_the_shifts": "The blank only adds HfO₂ to HfO₂, which should shift nothing, yet its vacuum step lies 0.26 ± 0.05 V from that of the stack with no layer, for an unknown cause. So the zero of these shifts is unsure by about that much, and those from the blank were mostly more negative than the measured ones.", "threshold_shift_of_all_cells_V": {"mean": -0.264, "standard_error": 0.067, "cells": 119, "mean_from_the_stack_with_no_layer": -0.005}, "r2SCAN": {"vacuum_step_hafnia_less_silica_eV": -1.433, "slab_gap_eV": 1.762, "highest_filled_state_shares": {"O": 0.93, "Si": 0.0, "Hf": 0.04, "U": 0.03}, "lowest_empty_state_shares": {"O": 0.08, "Si": 0.0, "Hf": 0.0, "U": 0.92}, "threshold_shift_V": -0.227, "largest_force_left_eV_per_angstrom": 0.116, "dopants": {"U": {"effective_coordination_number": 4.23, "oxygen_bond_angstrom": 1.994, "share_of_its_oxygens_on_Si": 0.2, "share_of_its_oxygens_on_Hf": 0.57}}, "Si_O_Si_bridges": 44, "oxygens_on_one_Si": 8, "O_O_bonds": 0}, "structure_from_the_learned_potentials": {"cell_angstrom": [10.5, 10.5, 30.0], "elements": "O O O O O O Si O O O O Si O Si O O O O O O Si Si O O O Si O O Si Si O O Si O O O Si Si O O O Si O Si O Si O O O O O Si Si Si O O Si Si O Si O Si O Si O O O Si O O O Si O Hf Hf O O Hf O Hf Hf O O Hf O O Hf O O O O O Hf Hf Hf O O O O O O Hf O Hf O O O Hf O Hf O Hf Hf Hf O O Hf O O O O O O Hf O O O O O O O O Hf O O O Hf Hf O O Hf Hf O O O O O O O O O U O U O O O O O O O O U O O O U U U U O O O U O O", "tags": "01110010100100101010101110010100001011001011010001100111001001001101110112221122112222222111111122212222122211122111112121111222112112212122211111111111111111111111111111111111", "positions_angstrom": [[5.513, 0.102, 5.317], [9.54, 1.028, 9.787], [10.221, 3.252, 12.574], [6.326, 6.697, 9.999], [1.048, 9.253, 6.08], [4.401, 6.578, 8.205], [4.317, 3.622, 9.432], [0.268, 1.223, 5.276], [2.504, 1.098, 13.439], [9.171, 1.807, 7.262], [7.974, 6.078, 5.148], [6.658, 0.25, 11.275], [6.774, 4.021, 6.126], [9.333, 6.546, 7.889], [3.31, 8.906, 16.04], [2.059, 8.61, 8.394], [8.04, 9.874, 11.331], [5.366, 3.629, 8.208], [9.568, 6.494, 9.495], [2.837, 3.448, 8.767], [5.259, 7.577, 9.118], [8.251, 4.642, 5.926], [3.316, 1.507, 18.929], [3.602, 8.48, 12.791], [4.861, 2.532, 10.514], [6.03, 10.327, 8.331], [4.247, 4.987, 6.163], [6.449, 0.414, 9.706], [10.263, 1.562, 8.414], [1.505, 8.747, 9.953], [8.074, 7.434, 7.335], [4.642, 2.486, 5.909], [9.298, 1.867, 5.642], [9.106, 3.44, 5.204], [0.633, 9.026, 14.271], [2.879, 0.58, 5.816], [10.013, 10.174, 13.999], [4.628, 7.395, 13.463], [4.71, 0.629, 7.79], [7.489, 8.835, 5.221], [5.23, 10.166, 11.804], [4.408, 0.924, 6.2], [10.474, 9.289, 10.08], [3.916, 9.281, 11.414], [7.22, 0.104, 7.277], [5.872, 2.935, 11.748], [5.75, 8.758, 8.094], [9.016, 5.047, 7.316], [2.831, 7.26, 6.26], [1.782, 2.452, 10.996], [2.486, 9.774, 10.803], [1.318, 0.357, 6.196], [1.547, 7.996, 6.987], [1.503, 3.458, 9.758], [1.344, 7.326, 10.703], [1.096, 4.901, 10.314], [7.268, 7.373, 5.901], [4.265, 6.544, 6.583], [5.156, 6.267, 12.424], [5.257, 3.793, 6.595], [1.049, 0.831, 7.733], [5.673, 5.605, 11.03], [5.643, 7.14, 5.941], [7.098, 10.354, 5.666], [4.347, 5.002, 10.31], [4.37, 8.259, 10.258], [0.276, 7.023, 7.269], [9.55, 10.335, 10.888], [7.778, 4.759, 19.1], [0.282, 3.023, 8.822], [8.124, 0.929, 5.004], [0.167, 6.165, 10.696], [2.562, 7.291, 21.129], [0.472, 1.945, 24.566], [0.472, 7.2, 24.564], [5.725, 3.098, 24.987], [5.498, 1.818, 20.812], [9.258, 3.353, 19.533], [9.226, 8.35, 24.988], [9.223, 9.785, 23.46], [0.545, 0.367, 20.696], [8.538, 9.709, 14.422], [2.217, 8.347, 24.99], [7.472, 7.201, 24.569], [7.472, 0.696, 22.979], [3.971, 0.696, 22.977], [2.222, 4.534, 23.467], [5.722, 8.349, 24.996], [9.222, 5.907, 24.937], [0.002, 1.718, 19.302], [3.182, 4.853, 16.741], [5.715, 4.853, 21.37], [1.867, 7.751, 15.047], [1.404, 5.29, 17.609], [7.349, 0.438, 20.815], [9.235, 10.128, 21.292], [7.476, 3.422, 23.172], [3.972, 5.947, 22.982], [0.475, 5.938, 22.984], [5.06, 3.178, 13.087], [0.474, 3.413, 23.175], [3.972, 7.198, 24.568], [5.719, 0.658, 24.934], [2.221, 9.783, 23.459], [1.532, 3.111, 17.436], [0.472, 8.662, 23.166], [2.225, 5.905, 24.938], [5.724, 4.538, 23.463], [3.899, 2.556, 15.694], [3.886, 8.775, 20.657], [9.279, 4.872, 21.288], [5.722, 9.786, 23.464], [9.226, 4.536, 23.466], [7.454, 5.758, 20.836], [1.835, 2.09, 21.138], [0.333, 4.63, 19.225], [3.914, 3.091, 17.672], [0.276, 3.594, 15.103], [2.22, 3.095, 24.995], [8.517, 6.931, 14.699], [3.972, 3.421, 23.178], [1.056, 7.32, 16.873], [2.262, 4.63, 21.428], [3.886, 5.633, 20.651], [2.387, 5.977, 19.106], [9.221, 0.655, 24.932], [3.973, 8.669, 23.179], [0.472, 0.688, 22.98], [8.468, 8.358, 17.422], [7.163, 10.058, 19.111], [7.471, 5.948, 22.984], [4.409, 9.256, 18.767], [6.461, 8.289, 18.666], [9.222, 3.097, 24.992], [5.72, 5.907, 24.937], [10.475, 1.065, 14.702], [7.472, 1.952, 24.562], [10.354, 8.478, 18.112], [7.471, 8.669, 23.178], [2.221, 0.653, 24.931], [3.971, 1.948, 24.563], [0.826, 5.997, 20.726], [2.413, 10.065, 21.313], [9.288, 5.4, 16.7], [2.489, 3.985, 13.595], [5.699, 4.934, 15.173], [6.642, 4.342, 11.347], [9.905, 5.968, 12.11], [9.903, 10.478, 17.064], [5.227, 1.264, 17.418], [4.018, 3.888, 19.543], [4.069, 4.315, 14.577], [5.886, 8.109, 14.13], [7.429, 8.212, 15.581], [0.917, 6.107, 14.431], [6.919, 1.699, 11.927], [8.132, 4.201, 14.584], [6.653, 6.684, 17.096], [8.964, 2.902, 17.534], [0.919, 9.731, 19.145], [6.098, 9.282, 16.62], [10.324, 7.272, 19.612], [4.087, 10.421, 16.899], [2.096, 0.592, 16.721], [8.121, 2.205, 20.599], [10.209, 0.168, 12.373], [9.783, 5.032, 14.145], [7.554, 4.656, 16.928], [0.311, 1.613, 17.033], [3.673, 2.061, 20.894], [5.585, 9.713, 21.379], [7.618, 7.489, 20.056], [5.953, 3.768, 17.413], [1.152, 2.189, 13.028], [5.069, 7.16, 20.007], [3.572, 6.676, 14.461]]}, "structure_after_r2SCAN": {"cell_angstrom": [10.5, 10.5, 30.0], "elements": "O O O O O O Si O O O O Si O Si O O O O O O Si Si O O O Si O O Si Si O O Si O O O Si Si O O O Si O Si O Si O O O O O Si Si Si O O Si Si O Si O Si O Si O O O Si O O O Si O Hf Hf O O Hf O Hf Hf O O Hf O O Hf O O O O O Hf Hf Hf O O O O O O Hf O Hf O O O Hf O Hf O Hf Hf Hf O O Hf O O O O O O Hf O O O O O O O O Hf O O O Hf Hf O O Hf Hf O O O O O O O O O U O U O O O O O O O O U O O O U U U U O O O U O O", "tags": "01110010100100101010101110010100001011001011010001100111001001001101110112221122112222222111111122212222122211122111112121111222112112212122211111111111111111111111111111111111", "positions_angstrom": [[5.513, 0.102, 5.317], [9.544, 1.012, 9.772], [10.421, 3.345, 12.612], [6.384, 6.668, 9.917], [1.048, 9.253, 6.08], [4.401, 6.578, 8.205], [4.32, 3.612, 9.427], [0.268, 1.223, 5.276], [2.696, 1.096, 13.31], [9.171, 1.807, 7.262], [7.974, 6.078, 5.148], [6.716, 0.215, 11.275], [6.774, 4.021, 6.126], [9.333, 6.546, 7.889], [3.548, 9.108, 15.791], [2.059, 8.61, 8.394], [8.105, 9.858, 11.352], [5.366, 3.629, 8.208], [9.604, 6.483, 9.498], [2.837, 3.448, 8.767], [5.285, 7.568, 9.099], [8.251, 4.642, 5.926], [3.613, 1.622, 18.874], [3.664, 8.442, 12.784], [4.879, 2.516, 10.503], [6.03, 10.327, 8.331], [4.247, 4.987, 6.163], [6.48, 0.367, 9.713], [10.263, 1.562, 8.414], [1.546, 8.75, 9.948], [8.074, 7.434, 7.335], [4.642, 2.486, 5.909], [9.298, 1.867, 5.642], [9.106, 3.44, 5.204], [0.794, 9.085, 14.17], [2.879, 0.58, 5.816], [10.196, 10.249, 13.928], [4.801, 7.408, 13.398], [4.71, 0.629, 7.79], [7.489, 8.835, 5.221], [5.279, 10.156, 11.819], [4.408, 0.924, 6.2], [10.516, 9.278, 10.094], [3.968, 9.274, 11.408], [7.22, 0.104, 7.277], [5.964, 2.92, 11.667], [5.75, 8.758, 8.094], [9.016, 5.047, 7.316], [2.831, 7.26, 6.26], [1.802, 2.393, 10.918], [2.546, 9.762, 10.791], [1.318, 0.357, 6.196], [1.547, 7.996, 6.987], [1.504, 3.445, 9.725], [1.42, 7.316, 10.672], [1.139, 4.884, 10.308], [7.268, 7.373, 5.901], [4.265, 6.544, 6.583], [5.306, 6.256, 12.376], [5.257, 3.793, 6.595], [1.049, 0.831, 7.733], [5.753, 5.582, 10.958], [5.643, 7.14, 5.941], [7.098, 10.354, 5.666], [4.383, 4.989, 10.316], [4.44, 8.224, 10.291], [0.276, 7.023, 7.269], [9.601, 10.341, 10.881], [8.023, 4.963, 18.945], [0.266, 3.03, 8.814], [8.124, 0.929, 5.004], [0.24, 6.171, 10.66], [2.833, 7.516, 20.959], [0.75, 2.175, 24.399], [0.751, 7.43, 24.397], [6.003, 3.328, 24.82], [5.82, 2.031, 20.682], [9.547, 3.608, 19.416], [9.504, 8.579, 24.822], [9.501, 10.015, 23.293], [0.83, 0.621, 20.549], [8.724, 9.799, 14.363], [2.496, 8.577, 24.823], [7.75, 7.431, 24.402], [7.75, 0.926, 22.812], [4.25, 0.925, 22.81], [2.501, 4.764, 23.3], [6.001, 8.579, 24.83], [9.501, 6.137, 24.771], [0.325, 1.998, 19.158], [3.512, 4.963, 16.619], [5.993, 5.066, 21.202], [2.115, 7.869, 14.898], [1.742, 5.497, 17.476], [7.637, 0.651, 20.646], [9.522, 10.359, 21.122], [7.754, 3.652, 23.006], [4.251, 6.177, 22.815], [0.754, 6.168, 22.818], [5.233, 3.202, 13.048], [0.752, 3.642, 23.008], [4.25, 7.428, 24.402], [5.998, 0.888, 24.767], [2.5, 10.013, 23.292], [1.886, 3.298, 17.39], [0.75, 8.892, 22.999], [2.503, 6.135, 24.772], [6.002, 4.768, 23.296], [4.149, 2.586, 15.633], [4.14, 9.002, 20.486], [9.557, 5.104, 21.109], [6.0, 10.016, 23.298], [9.504, 4.766, 23.299], [7.721, 5.992, 20.681], [2.164, 2.317, 21.053], [0.61, 4.897, 19.042], [4.15, 3.199, 17.611], [0.504, 3.652, 15.147], [2.499, 3.324, 24.828], [8.61, 6.957, 14.49], [4.251, 3.651, 23.011], [1.361, 7.543, 16.772], [2.525, 4.877, 21.264], [4.171, 5.848, 20.506], [2.741, 6.177, 18.938], [9.5, 0.885, 24.766], [4.252, 8.899, 23.013], [0.75, 0.918, 22.814], [8.751, 8.511, 17.185], [7.449, 10.259, 18.937], [7.75, 6.178, 22.818], [4.624, 9.422, 18.552], [6.714, 8.499, 18.532], [9.501, 3.327, 24.825], [5.999, 6.137, 24.77], [10.709, 1.121, 14.628], [7.751, 2.182, 24.395], [10.628, 8.707, 17.96], [7.75, 8.899, 23.011], [2.499, 0.883, 24.764], [4.25, 2.178, 24.396], [1.108, 6.236, 20.583], [2.696, 10.303, 21.153], [9.443, 5.582, 16.522], [2.664, 4.026, 13.553], [5.942, 4.993, 15.063], [6.727, 4.311, 11.223], [10.064, 6.001, 12.124], [10.134, 10.735, 17.023], [5.491, 1.362, 17.339], [4.272, 4.033, 19.452], [4.283, 4.361, 14.513], [6.053, 8.192, 13.984], [7.617, 8.285, 15.431], [1.133, 6.171, 14.514], [6.994, 1.682, 11.874], [8.38, 4.199, 14.591], [6.865, 6.845, 16.978], [9.226, 3.112, 17.427], [1.176, 9.961, 19.019], [6.323, 9.427, 16.467], [10.624, 7.509, 19.452], [4.338, 10.583, 16.721], [2.339, 0.774, 16.648], [8.45, 2.404, 20.451], [10.317, 0.242, 12.316], [9.998, 5.088, 14.118], [7.74, 4.784, 16.805], [0.569, 1.855, 16.921], [3.993, 2.23, 20.81], [5.85, 9.935, 21.196], [7.912, 7.704, 19.879], [6.188, 3.863, 17.356], [1.364, 2.244, 12.991], [5.353, 7.391, 19.884], [3.809, 6.692, 14.457]]}, "run_times": ["melt and quench of 2 cells with the learned potential PET-MAD, 64 runs (176 atoms): 2,322 to 5,152 s each on 4 vCPUs (AMD EPYC, Intel Xeon).", "r²SCAN relaxation, 127 runs (176 atoms): 468 to 9,899 s each on 16 vCPUs (AMD EPYC, Intel Xeon).", "HSE06 single point, 4 runs (176 atoms): 691 to 1,403 s each on 16 vCPUs (AMD EPYC, Intel Xeon)."]}